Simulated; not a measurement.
{"formula": "Ag(O2)F2", "space_group": "C2/m", "property": "orbital make-up of the electronic states", "method": {"name": "r²SCAN+rVV10, with Löwdin's projections of the states", "program": "our DFT code", "known_error": "In our tests on 61 crystals, our DFT code and VASP agreed within 0.05 eV on a centre and 1 point on a share nine times in ten, but another choice of orbitals often changes a share by 10 to 60% of itself, and typically moves a centre by 0.1 eV, or by 0.3 for an early metal's d and 0.7 for a metal's p."}, "notes": ["Our DFT code projects the states on free atoms' orbitals, made orthogonal by Löwdin's method, and our own script averages over energy, so counts and shares are approximate.", "A shell's centre is the mean energy of the middle 80% of its filled states, over all its element's atoms, and its marks are the means around their 10% and 90% points. Its count includes its share of the bonds, so a formally empty shell has one too.", "What a shell has below the lowest energy that is counted, as in the 2s bands of N, O and F, is left out, so its count can be short.", "Energies are from the valence-band top, and states are counted down to −12 eV. A shell may have gaps between its marks, so its centre is a mean and needn't be a level. Weight in a distant band can pull a mark far out, and the centre too.", "The shares of the highest filled and the lowest empty state are means over any states that are degenerate with them. Those within 0.3 eV can differ, since a flatter band nearby can outweigh that state.", "The rest of the states lies in shells that aren't named, such as most elements' outer s, or in no orbital, as between the atoms. Most metals' empty p shells aren't projected on, so their neighbours' counts and shares take in part of that weight.", "The remaining notes are on the crystal's structure and ground state.", "Without a U, the gap in r²SCAN+rVV10 of a compound with moments on an open d shell can be several times too narrow.", "r²SCAN+rVV10 can choose the wrong magnetic order, or give one to a crystal that really has none."], "caution": "The crystal's structure or ground state is in some doubt; see the notes after the results.", "values": {"filled_shells": {"Ag 4d": {"electrons_per_atom": 9.3, "centre_eV": -2.79, "lower_mark_eV": -5.4, "upper_mark_eV": -1.0}, "O 2p": {"electrons_per_atom": 3.7, "centre_eV": -4.78, "lower_mark_eV": -7.3, "upper_mark_eV": -0.2}, "F 2p": {"electrons_per_atom": 5.6, "centre_eV": -3.61, "lower_mark_eV": -5.5, "upper_mark_eV": -1.3}}, "shares_within_0.3_eV_of_the_valence_band_top_percent": {"O 2p": 95, "Ag 4d": 2, "F 2p": 2}, "shares_within_0.3_eV_of_the_conduction_band_bottom_percent": {"Ag 4d": 58, "F 2p": 40, "the rest": 2}, "shares_of_the_highest_filled_state_percent": {"O 2p": 96, "Ag 4d": 3, "F 2p": 1}, "shares_of_the_lowest_empty_state_percent": {"Ag 4d": 60, "F 2p": 37, "O 2p": 1, "the rest": 2}}, "structure": {"cell": {"a": 6.828, "b": 3.283, "c": 6.555, "beta": 88.46}, "sites": [["Ag", "2a", 0, 0, 0], ["O", "4i", 0.0723, 0, 0.5507], ["F", "4i", 0.3624, 0, 0.8627]], "relaxed_in": "r²SCAN+rVV10", "starting_structure": "a calculated one from the Alexandria database"}, "ground_state": {"method": "r²SCAN+rVV10", "program": "our DFT code", "energy_above_hull_meV_per_atom": 58, "magnetic_order": "antiferromagnetic"}, "notes_on_the_results": {"notes": ["The remaining notes are on the crystal's structure and ground state.", "In its magnetic order, a distortion strains the crystal by up to 0.5% and shifts atoms by up to 0.02 Å, which is averaged out in the structure that is given."]}, "run_times": {"this_property": ["Our DFT code, r²SCAN+rVV10 single point with density of states (10 atoms, 200 k-points, 1,350-point k-mesh for the density of states, spin-polarised): 26 s on 16 vCPUs (AMD EPYC)."]}}